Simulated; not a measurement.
{"formula": "Cu2Ga2SeS3", "space_group": "C2", "property": "piezoelectric response", "method": {"name": "r²SCAN, from the Berry phases and stresses of strained cells, the Born charges and the vibrations at Γ, at 0 K", "program": "dft", "known_error": "In our tests of r²SCAN on three crystals like wurtzite, d₃₃ was 2 to 20% from the measured one, and a soft crystal's coefficients, or those whose electrons' and atoms' parts largely cancel, can be much further off."}, "notes": ["The coefficients are the independent ones of one domain, in Voigt's notation, with x along a and y in the plane of a and b. e is for a held strain, and d for a free crystal.", "The remaining notes are on the crystal's structure and ground state.", "r²SCAN puts Cu's and Ag's filled d levels too high, so such a compound's gap is typically 0.6 to 1.1 eV too narrow, and can close."], "caution": "Some of these results are doubtful; see the notes after them.", "structure": {"cell": {"a": 11.927, "b": 5.38, "c": 5.398, "beta": 116.68}, "sites": [["Cu", "4c", 0.1324, 0, 0.868], ["Ga", "4c", 0.1267, 0.4803, 0.3825], ["Se", "2a", 0, 0.7442, 0], ["S", "2b", 0, 0.2351, 0.5], ["S", "4c", 0.2498, 0.2353, 0.2522]], "relaxed_in": "r²SCAN", "starting_structure": "a calculated one from the Open Quantum Materials Database"}, "values": {"largest_longitudinal_e_C_per_m2": 0.1, "largest_longitudinal_d_pC_per_N": 0.8, "largest_shear_d_pC_per_N": 1.3, "size_of_hydrostatic_d_pC_per_N": 0.6, "largest_longitudinal_g_mV_m_per_N": 9.3, "largest_thickness_coupling_k2_percent": 0.1, "largest_shear_thickness_coupling_k2_percent": 0.1, "largest_clamped_film_e31f_C_per_m2": 0.09, "largest_harvesting_figure_GPa": 0.1, "e_C_per_m2": {"e14": 0.02, "e16": -0.03, "e21": 0.0, "e22": 0.04, "e23": 0.11, "e25": 0.02, "e34": 0.06, "e36": 0.01}, "d_pC_per_N": {"d14": 0.3, "d16": -0.6, "d21": -0.4, "d22": 0.0, "d23": 0.9, "d25": 0.1, "d34": 1.2, "d36": 0.2}, "elastic_constants_GPa": {"C11": 131, "C12": 66.3, "C13": 48.0, "C22": 112, "C23": 65.3, "C33": 132, "C44": 50.4, "C55": 33.1, "C66": 52.0, "C15": -13.2, "C25": 0.4, "C35": 14.6, "C46": -0.9}}, "ground_state": {"method": "r²SCAN", "program": "dft", "energy_above_hull_meV_per_atom": 5, "magnetic_order": "none"}, "notes_on_the_results": {"notes": ["The longitudinal e is largest in size along (x, y, z) = (0.11, 0.63, 0.77), at +0.10 C/m². Of that, −0.64 comes from the electrons with the atoms held, and +0.74 from the atoms' shifts.", "A plate's most nearly longitudinal thickness vibration has a coupling k² of up to 0.1%, with the plate's normal along (x, y, z) = (0.08, 0.65, 0.75). Along it, the static permittivity with the cell held is 10.2, and the stiffness against stretching is 147 GPa. A shear thickness vibration's k² is up to 0.1%, with the normal along (x, y, z) = (0.11, 0.00, 0.99).", "In a film that its substrate holds in the plane, the transverse coefficient e₃₁,f, which is the charge on its faces for a stretch in the plane, is up to 0.09 C/m² in size, with the film's normal along b. The harvesting figure e₃₁,f²/ε is up to 0.1 GPa, with the normal along b, where the film's relative permittivity is 10.1.", "In size, the largest longitudinal d is 0.8 pC/N, along (x, y, z) = (0.07, 0.58, 0.81). The largest voltage coefficient g of a plate with electrodes on its faces, which is d over the free crystal's permittivity, both along its normal, is 9.3 mV m/N, along (x, y, z) = (0.06, 0.58, 0.81). The largest shear coefficient of any cut is 1.3 pC/N in size, with the field along b, and the shear in the plane normal to the field. The hydrostatic coefficient, which is the polarisation that an equal pressure on all sides gives, is 0.6 pC/N in size. For a field along the polar axis, in whichever sense gives the larger result, the least of the three principal strain coefficients is −0.4 pC/N. That is no further from zero than its error of 0.8 pC/N, so its sign isn't settled.", "The electrons' and the atoms' parts largely cancel, so e and the figures that follow from it are rough."]}, "run_times": {"this_property": ["r²SCAN DFPT Γ-point phonons, permittivity and Born charges with their ground state (8 atoms, 128 k-points, 640-point k-mesh for the field's response in a reduced basis): 7.9 min on 16 vCPUs (AMD EPYC).", "r²SCAN single point with Berry-phase polarisation, 9 runs (8 atoms, 6×6×6 k-mesh): 44 to 70 s each on 4 vCPUs, summing to 9.3 min.", "Together these used 2.7 vCPU-hours."]}}